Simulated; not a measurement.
{"formula": "BaNiF6", "space_group": "R-3m", "property": "refractive index and optical absorption", "method": {"name": "r²SCAN+U by independent particles, moved to HSE06's gap, without excitons, local fields, phonons or spin–orbit coupling", "program": "dft", "known_error": "In our test on pyrite, in which so large a shift was set by d levels, this method put the edge of absorption over 1 eV too high."}, "notes": ["The onsets share the error of HSE06's gap. In our tests on eight compounds of Cr, Fe, Co or Ni without moments, HSE06's gap was always wider than the measured one, by 0.5 to 2.3 eV, about as much as it lay above plain r²SCAN's.", "The remaining notes are on the crystal's structure and ground state.", "In a compound of low-spin Fe, Co or Ni without moments, the gap in r²SCAN+U can be too wide as well as too narrow."], "caution": "Some of these results are doubtful; see the notes after them.", "structure": {"cell": {"a": 7.32, "c": 6.965}, "sites": [["Ba", "3a", 0, 0, 0], ["Ni", "3b", 0, 0, 0.5], ["F", "18h", 0.1126, 0.8874, 0.6517]], "relaxed_in": "r²SCAN+U (U = 2.4 eV on Ni)", "starting_structure": "a calculated one from the Materials Project"}, "values": {"refractive_index_at_long_wavelengths": 1.72, "electronic_permittivity": 2.97, "refractive_index_at_589_nm": 1.77, "refractive_index_at_589_nm_by_polarisation": {"across c": 1.76, "along c": 1.79}, "birefringence_at_long_wavelengths": 0.03, "birefringence_at_589_nm": 0.032, "abbe_number": 23, "onset_of_direct_absorption_at_1_per_μm_eV": 4.33, "onset_above_band_gap_eV": 0.26, "onset_of_direct_absorption_at_10_per_μm_eV": 4.59, "direct_absorption_at_589_nm_per_μm": 0, "efficiency_of_an_ideal_solar_cell_0.5_μm_thick_by_direct_absorption_percent": 0.0}, "ground_state": {"method": "r²SCAN+U", "program": "dft", "energy_above_hull_meV_per_atom": 0, "magnetic_order": "none"}, "notes_on_the_results": {"notes": ["The shift to HSE06's gap, of 1.66 eV, is probably set by d or f levels. It would then be false for the other transitions, and this spectrum far from the real one.", "Every transition is moved up by 1.66 eV, which makes the least direct gap 4.07 eV, as in HSE06. That is also its band gap.", "The transition across r²SCAN+U's least direct gap, at Γ, is forbidden or nearly so: its Kane energy 2|p|²/m is under 0.01 eV. The first transition at that point whose mean Kane energy is 1 eV or more lies 2.61 eV higher.", "The polarisations' onsets lie close together: their spread, from where one reaches 1 per μm to where all do, is 0.01 eV.", "Up to 11 eV, the mean ε₂, smoothed, has peaks of 4.0 at 5.4 eV and 7.6 at 7.1 eV.", "If this gap lies between the filled and the empty d levels of Ni, HSE06 may overstate it, since in pyrite it sets such levels over 1 eV farther apart than GW does (Zhang and Jiang, 2021, Front. Chem. 9, 747972). The onsets would then be too high, and the index too low.", "The remaining notes are on the crystal's structure and ground state.", "Learned potentials relaxed some other structures of this formula and put them higher, and DFT didn't calculate them, so one may still be lower."]}, "run_times": {"this_property": ["HSE06 single point with band energies (8 atoms, 5×5×5 k-mesh, bands at 1 k-point): 13 s on 16 vCPUs (AMD EPYC).", "r²SCAN+U single point with independent-particle optics, 2 runs (8 atoms, 325 k-points): 11 s (1 k-point for the optics, 22 empty bands) and 8.2 min (35 empty bands) on 4 vCPUs (AMD EPYC).", "Together these used 37 vCPU-minutes."]}}